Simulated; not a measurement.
{"formula": "MgAl6O10", "space_group": "Cm", "property": "spin–orbit splittings at the band edges", "method": {"name": "r²SCAN with spin–orbit coupling", "program": "dft", "known_error": "In our tests on 11 semiconductors with no atom heavier than tellurium, r²SCAN's split-off energies were typically 5% under the measured ones (in Carrier and Wei, arXiv:cond-mat/0403409), while its gaps are usually too narrow, and its spin splittings have had only one test against measurement (Sakano et al., arXiv:1205.3005)."}, "notes": ["The bands, and so the gap, were made self-consistent with spin–orbit coupling, with no atom moved.", "The remaining notes are on the crystal's structure and ground state.", "The gap in r²SCAN is typically 20 to 30% too narrow, by our tests."], "caution": "The crystal's structure or ground state is in some doubt; see the notes after the results.", "values": {"r²SCAN_gap_without_the_coupling_eV": 3.66, "r²SCAN_gap_with_the_coupling_eV": 3.66, "valence_top_at": "Γ", "conduction_bottom_at": "Γ", "valence_spin_splitting_meV": 0, "valence_spin_splitting_coefficient_α_eV_Å": "under 0.05", "conduction_spin_splitting_meV": 0, "conduction_spin_splitting_coefficient_α_eV_Å": "under 0.05"}, "structure": {"cell": {"a": 9.711, "b": 5.671, "c": 23.301, "beta": 98.27}, "sites": [["Mg", "2a", 0.0003, 0, 0.0002], ["Mg", "2a", 0.0597, 0, 0.1562], ["Mg", "2a", 0.203, 0, 0.6025], ["Mg", "2a", 0.4093, 0, 0.2078], ["Al", "2a", 0.1501, 0, 0.3896], ["Al", "2a", 0.2662, 0, 0.7605], ["Al", "2a", 0.3224, 0, 0.9799], ["Al", "2a", 0.4691, 0, 0.3631], ["Al", "2a", 0.5254, 0, 0.5814], ["Al", "2a", 0.5301, 0, 0.0809], ["Al", "2a", 0.6046, 0, 0.8087], ["Al", "2a", 0.6632, 0, 0.9556], ["Al", "2a", 0.7327, 0, 0.6826], ["Al", "2a", 0.7343, 0, 0.1817], ["Al", "2a", 0.8079, 0, 0.4099], ["Al", "2a", 0.8667, 0, 0.5574], ["Al", "2a", 0.9365, 0, 0.284], ["Al", "2a", 0.947, 0, 0.788], ["Al", "4b", 0.0868, 0.2491, 0.4841], ["Al", "4b", 0.1871, 0.2521, 0.2838], ["Al", "4b", 0.2828, 0.2477, 0.081], ["Al", "4b", 0.3831, 0.2507, 0.8822], ["Al", "4b", 0.4854, 0.2465, 0.6825], ["O", "2a", 0.0765, 0, 0.7309], ["O", "2a", 0.0914, 0, 0.2434], ["O", "2a", 0.1719, 0, 0.521], ["O", "2a", 0.1966, 0, 0.0357], ["O", "2a", 0.2807, 0, 0.3329], ["O", "2a", 0.2951, 0, 0.8356], ["O", "2a", 0.3792, 0, 0.1255], ["O", "2a", 0.4004, 0, 0.637], ["O", "2a", 0.4758, 0, 0.9313], ["O", "2a", 0.4988, 0, 0.4381], ["O", "2a", 0.583, 0, 0.7291], ["O", "2a", 0.6053, 0, 0.2374], ["O", "2a", 0.6795, 0, 0.5332], ["O", "2a", 0.6831, 0, 0.036], ["O", "2a", 0.7862, 0, 0.3298], ["O", "2a", 0.789, 0, 0.8292], ["O", "2a", 0.8642, 0, 0.1298], ["O", "2a", 0.8873, 0, 0.6384], ["O", "2a", 0.9682, 0, 0.9191], ["O", "2a", 0.9924, 0, 0.4308], ["O", "4b", 0.0169, 0.2523, 0.8275], ["O", "4b", 0.0402, 0.2364, 0.331], ["O", "4b", 0.1274, 0.278, 0.6377], ["O", "4b", 0.1418, 0.2795, 0.1301], ["O", "4b", 0.2202, 0.2525, 0.429], ["O", "4b", 0.2494, 0.2484, 0.9354], ["O", "4b", 0.3284, 0.2783, 0.2374], ["O", "4b", 0.3387, 0.2663, 0.7291], ["O", "4b", 0.4257, 0.2239, 0.0362], ["O", "4b", 0.4527, 0.2489, 0.5371]], "relaxed_in": "r²SCAN", "starting_structure": "a calculated one from the Alexandria database"}, "ground_state": {"method": "r²SCAN", "program": "dft", "energy_above_hull_meV_per_atom": 60, "magnetic_order": "none"}, "notes_on_the_results": {"notes": ["Without the coupling, neither edge is a threefold level that lies clear of the other bands, so no split-off energy is given.", "Spins at the valence edge: the band's two branches lie within 1 meV of each other. Near Γ they have no splitting that is linear in k, or one with a coefficient under 0.05 eV Å.", "Spins at the conduction edge: the band's two branches lie within 1 meV of each other. Near Γ they have no splitting that is linear in k, or one with a coefficient under 0.05 eV Å.", "The remaining notes are on the crystal's structure and ground state.", "Another structure of this formula, one from the Materials Project in space group Cm too but with its atoms arranged differently, lies 22 meV per atom below the crystal."]}, "run_times": {"this_property": ["r²SCAN+SOC single point with band energies (68 atoms, 16 k-points, with a search for the band edges over many further k-points): 4.2 min on 16 vCPUs (AMD EPYC)."]}}